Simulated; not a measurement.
{"formula": "Zr11Co4Cu9", "space_group": "Cmmm", "property": "relaxed structure and formation energy", "method": {"name": "r²SCAN", "program": "dft", "known_error": "On alloys and other crystals with few anions or none in our tests, it missed measured formation enthalpies by 0.05 eV per atom and volumes by 1.5% on average. Its competing phases and elements may have used any of our builds. Put on one zero, their energies agreed within 0.13 meV per atom in nine of ten, but about one magnetic run in fifty ended in another state."}, "notes": ["A learned potential took the relaxation's first steps, and DFT finished it. No distortion of lower symmetry was looked for, except any that an order of spins or orbitals brings, so the crystal may be unstable against one.", "The hull is built from a list of measured and predicted phases of these elements, in the same method. Most of those were relaxed by a learned potential and then loosely by DFT, which in a few left the potential's cell as it was.", "In our tests the cohesive energies of 22 transition metals missed by 0.4 eV per atom on average, and a compound carries its elements' errors in proportion.", "The states at the Fermi level are averaged over about 0.1 eV.", "A label such as Zr1 counts that element's sites, in the structure's order.", "The formation energy is relative to ω-Zr (lower in r²SCAN than its usual form), ferromagnetic fcc Co (lower in r²SCAN than its usual form) and fcc Cu.", "Our list of phases has no other structure of this formula, so none was compared.", "r²SCAN puts the magnetic metals Cr, Fe and Co too low in energy beside many of their compounds, so one that has been made can seem unstable, most of all where that element is among its competing phases. In our tests, the formation energies of CoSb, Co₂P, Zr₂Co, HfCo₂, FeGe, FeSi and Cr₃Si lay about 0.1 to 0.2 eV per atom above measured ones, but those of Pt's alloys with Cr or Fe (CrPt₃, FePt, FePt₃ and Fe₃Pt) lay about as far below.", "r²SCAN can give a metal moments that are too large, or that the real one lacks, and can choose the wrong order."], "caution": "Some of these results are doubtful; see the notes after them.", "structure": {"cell": {"a": 12.719, "b": 19.414, "c": 3.203}, "sites": [["Zr", "2a", 0, 0, 0], ["Zr", "4g", 0.2998, 0, 0], ["Zr", "4i", 0, 0.1669, 0], ["Zr", "4i", 0, 0.3694, 0], ["Zr", "8p", 0.2371, 0.1696, 0], ["Co", "8q", 0.1519, 0.4002, 0.5], ["Cu", "2c", 0.5, 0, 0.5], ["Cu", "8q", 0.105, 0.267, 0.5], ["Cu", "8q", 0.1432, 0.0683, 0.5]], "relaxed_in": "r²SCAN", "before_relaxation": {"source": "a calculated one from the Alexandria database", "space_group": "Cmmm", "cell": {"a": 12.859, "b": 19.586, "c": 3.211}, "sites": [["Zr", "2a", 0, 0, 0], ["Zr", "4g", 0.3001, 0, 0], ["Zr", "4i", 0, 0.1671, 0], ["Zr", "4i", 0, 0.3708, 0], ["Zr", "8p", 0.2386, 0.1701, 0], ["Co", "8q", 0.152, 0.4001, 0.5], ["Cu", "2c", 0.5, 0, 0.5], ["Cu", "8q", 0.1034, 0.2659, 0.5], ["Cu", "8q", 0.1429, 0.0688, 0.5]]}}, "values": {"formation_energy_eV_per_atom": -0.158, "energy_above_hull_meV_per_atom": 66, "cohesive_energy_eV_per_atom": 5.01, "band_gap_eV": 0.0, "states_at_fermi_level_per_eV_per_atom": 0.77, "unenhanced_sommerfeld_coefficient_mJ_per_K2_per_mol_of_atoms": 1.83, "density_g_per_cm3": 7.6, "volume_Å3_per_atom": 16.48, "magnetic_order": "ferromagnetic", "kind_of_order_is_decided_in_this_method": false, "net_moment_μB_per_formula_unit": 3.57, "dimensions_of_bonding": 3, "is_polar": false, "nearest_neighbours_Å": {"Zr–Co": 2.53, "Co–Cu": 2.65, "Zr–Cu": 2.76}, "neighbours": {"Zr1": "8 Cu at 2.76 Å and 4 Zr (2 at 3.20 and 2 at 3.24 Å) [cuboctahedron]", "Zr2": "4 Co at 2.59 Å, 6 Cu (4 at 2.88 and 2 at 3.01 Å) and 4 Zr (2 at 3.20 and 2 at 3.39 Å)", "Zr3": "8 Cu (4 at 2.85 and 4 at 3.09 Å) and 5 Zr (2 at 3.02, 2 at 3.20 and 1 at 3.24 Å)", "Zr4": "4 Co at 2.58 Å, 6 Cu (4 at 2.88 and 2 at 3.00 Å) and 2 Zr at 3.20 Å", "Zr5": "2 Co at 2.53 Å (79° apart), 6 Cu (2 at 2.80, 2 at 2.85 and 2 at 2.99 Å) and 6 Zr at 3.02 to 3.43 Å", "Co": "6 Zr (2 at 2.53, 2 at 2.58 and 2 at 2.59 Å) and 3 Cu (1 at 2.65, 1 at 2.68 and 1 at 2.74 Å)", "Cu1": "4 Co at 2.74 Å, 8 Zr (4 at 3.00 and 4 at 3.01 Å) and 2 Cu at 3.20 Å", "Cu2 and Cu3": "1 Co at 2.65 to 2.68 Å, 3 Cu (1 at 2.65 to 2.67 and 2 at 3.20 Å) and 8 Zr at 2.76 to 3.09 Å"}, "shortest_distances_of_other_pairs_Å": {"Co–Co": 3.2}, "lowest_mixture_of_other_formulas": [{"formula": "Zr7Cu10", "space_group": "Cmce", "share_of_atoms": 0.599, "formation_energy_eV_per_atom": -0.183, "structure_is_from": "the Materials Project"}, {"formula": "ZrCo", "space_group": "Pm-3m", "share_of_atoms": 0.333, "formation_energy_eV_per_atom": -0.318, "structure_is_from": "the Materials Project"}, {"formula": "Zr2Cu", "space_group": "I4/mmm", "share_of_atoms": 0.067, "formation_energy_eV_per_atom": -0.128, "structure_is_from": "the Materials Project"}], "energy_above_that_mixture_meV_per_atom": 66}, "notes_on_the_results": {"notes": ["The relaxed crystal is itself among the listed phases, one from Alexandria.", "The magnetic order is undecided, since the lowest states are too close to rank with confidence."]}, "run_times": {"relaxation_and_ground_state": ["The learned potential PET-OMat, first guess at the structure, which DFT may not use (24 atoms): 11 s on 4 vCPUs (AMD EPYC).", "r²SCAN single point, 13 runs: from 34 s (24 atoms, 108 k-points, light settings) to 5.4 min (48 atoms, 56 k-points, spin-polarised, light settings) on 4 vCPUs, summing to 29 min.", "r²SCAN single point, 5 runs (spin-polarised): from 19 s (24 atoms, 108 k-points, light settings) to 4.7 min (96 atoms, 64 k-points) on 16 vCPUs, summing to 10 min.", "r²SCAN single point, 7 runs (spin-polarised): from 6 s (48 atoms, 72 k-points, light settings) to 10 s (48 atoms, 128 k-points) on one H100 GPU, summing to 53 s.", "r²SCAN relaxation (24 atoms, 108 k-points, spin-polarised, 5 steps): 3.9 min on 4 vCPUs (AMD EPYC 9R45).", "r²SCAN relaxation, 2 runs (spin-polarised): 15 s (48 atoms, 128 k-points, 4 steps) and 20 s (96 atoms, 36 k-points, 6 steps) on one H100 GPU.", "r²SCAN single point with band energies (24 atoms, 256 k-points, bands at 104 k-points, spin-polarised): 87 s on 16 vCPUs (AMD EPYC).", "Together these used 5.3 vCPU-hours and 88 s of an H100."]}}